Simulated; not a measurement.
{"formula": "PbHS", "space_group": "P2_1/c", "property": "orbital make-up of the electronic states", "method": {"name": "r²SCAN+rVV10, with Löwdin's projections of the states", "program": "our DFT code", "known_error": "In our tests on 61 crystals, our DFT code and VASP agreed within 0.05 eV on a centre and 1 point on a share nine times in ten, but another choice of orbitals often changes a share by 10 to 60% of itself, and typically moves a centre by 0.1 eV, or by 0.3 for an early metal's d and 0.7 for a metal's p."}, "notes": ["Our DFT code projects the states on free atoms' orbitals, made orthogonal by Löwdin's method, and our own script averages over energy, so counts and shares are approximate.", "A shell's centre is the mean energy of the middle 80% of its filled states, over all its element's atoms, and its marks are the means around their 10% and 90% points. Its count includes its share of the bonds, so a formally empty shell has one too.", "Energies are from the valence-band top, and states are counted down to −12 eV, or −17 for Pb 6s, Pb 6p and S 3p. A shell may have gaps between its marks, so its centre is a mean and needn't be a level. Weight in a distant band can pull a mark far out, and the centre too.", "The shares of the highest filled and the lowest empty state are means over any states that are degenerate with them. Those within 0.3 eV can differ, since a flatter band nearby can outweigh that state.", "The rest of the states lies in shells that aren't named, such as most elements' outer s, or in no orbital, as between the atoms.", "These states are calculated without spin–orbit coupling, which would split Pb 6p.", "The remaining notes are on the crystal's structure and ground state.", "The gap in r²SCAN+rVV10 is typically 20 to 30% too narrow, by our tests.", "With spin–orbit coupling a gap in r²SCAN+rVV10 is usually too narrow, so it needn't be nearer the real one than the gap without."], "structure": {"cell": {"a": 8.437, "b": 4.171, "c": 8.358, "beta": 104.63}, "sites": [["Pb", "4e", 0.1813, 0.2508, 0.1711], ["H", "4e", 0.4611, 0.5484, 0.9907], ["S", "4e", 0.1442, 0.7489, 0.4118]], "relaxed_in": "r²SCAN+rVV10", "starting_structure": "a calculated one from the Alexandria database"}, "values": {"filled_shells": {"Pb 6s": {"electrons_per_atom": 1.9, "centre_eV": -6.84, "lower_mark_eV": -9.5, "upper_mark_eV": -1.4}, "Pb 6p": {"electrons_per_atom": 1.6, "centre_eV": null, "lower_mark_eV": null, "upper_mark_eV": -0.9}, "H 1s": {"electrons_per_atom": 1.0, "centre_eV": -6.13, "lower_mark_eV": -6.6, "upper_mark_eV": -5.3}, "S 3p": {"electrons_per_atom": 4.7, "centre_eV": -1.94, "lower_mark_eV": -5.3, "upper_mark_eV": -0.5}}, "shares_within_0.3_eV_of_the_valence_band_top_percent": {"S 3p": 75, "Pb 6s": 14, "Pb 6p": 9, "the rest": 2}, "shares_within_0.3_eV_of_the_conduction_band_bottom_percent": {"Pb 6p": 73, "S 3p": 6, "Pb 6s": 1, "the rest": 20}, "shares_of_the_highest_filled_state_percent": {"S 3p": 76, "Pb 6s": 18, "Pb 6p": 4, "the rest": 1}, "shares_of_the_lowest_empty_state_percent": {"Pb 6p": 75, "S 3p": 3, "the rest": 22}}, "ground_state": {"method": "r²SCAN+rVV10", "program": "our DFT code", "energy_above_hull_meV_per_atom": 63, "magnetic_order": "none"}, "notes_on_the_results": {"notes": ["Part of Pb 6p lies far down, among the s bands, which pull its lower mark down to −12.2 eV, and can pull its centre too, which comes out at −3.52 eV, so neither is given as a value."]}, "run_times": {"this_property": ["Our DFT code, r²SCAN+rVV10 single point with density of states (12 atoms, 54 k-points, 637-point k-mesh for the density of states): 34 s on 16 vCPUs (Intel Xeon)."]}}